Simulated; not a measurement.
{"formula": "SrNb2O4", "space_group": "Pbcm", "property": "point defect", "of": {"defect": "interstitial H"}, "method": {"name": "r²SCAN supercell at one k-point, searched from several starting structures in PBEsol, corrected for its size, and set against HSE06's band edges", "program": "VASP 6.6.1, with our DFT code for the band edges and the permittivity, and pydefect 0.10.1 for the correction", "known_error": "Hydrogen's levels were 0.07 eV from measured ones on average in eight semiconductors; formation energies were 0.5 eV off for Schottky and Frenkel pairs, nearly all in halides, and a like calculation of neutral oxygen vacancies was 0.8 eV off."}, "notes": ["Charges from +1 to −1 were calculated, in a supercell of 112 atoms whose images lie 11.8 Å apart. There, at one mean-value k-point, away from Γ, VASP relaxed 13 defect structures with PBEsol, and then, with r²SCAN, the best at each charge that the defect held. A relaxation stops, often at its first step in the second functional, once it is predicted to gain under 4 meV more in the first or 8 meV in the second, and that gain is counted. One that runs out of steps may have up to 50 meV left. The size correction (after Kumagai and Oba) uses a static permittivity of 8.0 to 14.1 by axis.", "H₂ is taken as no richer than at 1000 K and 1 bar, and all else is at 0 K. Steam and hydrogen's other gaseous compounds are counted only as solids at 0 K, so in a crystal that hydrogen reduces easily the true formation energy is higher.", "Only its likeliest places were calculated, so a lower one may have been missed. Only the nearest neighbours are listed, so longer bonds may be left out.", "The remaining notes are on the crystal's structure and ground state.", "The gap in r²SCAN is typically 20 to 30% too narrow, by our tests."], "values": {"host_band_gap_eV": 1.89, "stable_charges": [1, -1], "transition_levels": [{"charges": "+1/-1", "above_valence_band_eV": 0.3, "below_conduction_band_eV": 1.6}], "formation_energy_with_fermi_level_at_valence_band_top_eV": {"+1": 1.68, "-1": 2.27}, "formation_energy_with_fermi_level_in_mid_gap_eV": 1.32, "growth_for_these_energies": {"favours_the_defect": "most", "chemical_potentials_from_elements_at_0_K_eV": {"H": -0.71}, "in_equilibrium_with": ["H₂ gas at 1000 K and 1 bar"]}}, "structure": {"cell": {"a": 5.092, "b": 12.537, "c": 5.879}, "sites": [["Sr", "4d", 0.1987, 0.0036, 0.25], ["Nb", "4c", 0.3454, 0.25, 0], ["Nb", "4d", 0.1572, 0.7472, 0.25], ["O", "4d", 0.4876, 0.6461, 0.25], ["O", "4d", 0.4886, 0.8507, 0.25], ["O", "8e", 0.0093, 0.1445, 0.5044]], "relaxed_in": "r²SCAN", "starting_structure": "a calculated one from the Materials Project"}, "ground_state": {"method": "r²SCAN", "program": "our DFT code", "energy_above_hull_meV_per_atom": 0, "magnetic_order": "none"}, "notes_on_the_results": {"notes": ["Aligned by the mean electrostatic potential, HSE06's valence-band top lies 0.28 eV below r²SCAN's, and its conduction-band bottom 0.30 eV above r²SCAN's, whose gap is 1.31 eV with the supercell's settings. Unless it is said below, a deep level stays put while those edges move, so its depth changes by that edge's shift.", "The level (+1/−1) takes more than one electron at once (negative U), and there the charge 0 lies 0.23 eV higher by a hydrogen-like estimate.", "At a charge of +1, it has 3 Nb at 1.77 Å. At a charge of −1, it has 4 O at 2.33 to 2.62 Å and 3 Sr at 2.35 to 2.45 Å."]}, "run_times": {"this_property": ["Our DFT code, r²SCAN single point (28 atoms, 24 k-points): 16 s on 4 vCPUs (Intel Xeon 6975P-C).", "Our DFT code, HSE06 single point with band energies (28 atoms, 64 k-points, bands at 3 k-points): 2.8 min on 32 vCPUs (AMD EPYC).", "Our DFT code, r²SCAN single point with band energies (28 atoms, 64 k-points, bands at 4 k-points): 27 s on 4 vCPUs (AMD EPYC).", "Our DFT code, r²SCAN DFPT Γ-point phonons, permittivity and Born charges with their ground state (28 atoms, 48 k-points, further k-points of its own for the field's response): 2.4 min on 16 vCPUs (AMD EPYC).", "pydefect, finite-size charge corrections, 21 runs: 2 to 4 s each on 4 vCPUs, summing to 56 s.", "Its runs, timed or not, include those on the perfect crystal, and any on an element, but not those behind its hull of competing phases."]}}